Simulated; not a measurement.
{"property": "adsorption energy", "adsorbate": "AlCl3", "adsorbate_name": "aluminium trichloride", "adsorbate_formula": "AlCl3", "surface": "bare TaC(100)", "series": ["Adsorption of the methylaluminium chlorides on bare TaC(100), changing the number of Cl", "Adsorption of compounds of Al on bare TaC(100), changing the ligands", "Adsorption of AlCl3 on the bare (100) faces of cubic nitrides and carbides, changing the compound"], "definition": "The energy of the slab with one adsorbate, less those of the relaxed clean slab and the free adsorbate, so that a negative one means binding. It has no zero-point, thermal or spin–orbit term.", "method": "Plane-wave PAW DFT, with a dipole correction and Gaussian smearing of 0.2 eV, extrapolated to none. r²SCAN+rVV10 relaxed the slabs at a cutoff of 570 eV with a shifted 3×3 mesh, and their energies are single points with a shifted 4×4 mesh. rev-vdW-DF2 and vdW-DF2 each relaxed the lowest structure and its references again, with no search of its own (so a looser form may be lower in it) and with the slab scaled to its own lattice, at 510 eV (570 for vdW-DF2). The free adsorbate is in a box, at Γ with 0.01 eV of smearing. The DFT code's cutoffs are the middle of a smooth edge, and its single points have its search for lower electronic states. The slab's runs have no spin.", "slab": "The slab was cut from the bulk crystal, with 4 atomic layers. The lowest 2 are held at the bulk's places. Its cell has 52 Ta and 52 C, and one adsorbate on one side, which is 0.78 per nm².", "search": "The learned potential PET-MAD with D3 and another learned potential proposed poses from 208 starts and 48 further moves. DFT took a few steps in 7 trials, and went on to relax 2. The search was for the whole molecule, and didn't look for its reactions, whose products may lie much lower. Starts were put in contact, so a barrier may lie between the gas and a structure here.", "known_errors": "Against 5 measured energies of small molecules on RuO₂, IrO₂ and TiN, r²SCAN+rVV10 failed our check. It missed them by 0.47 eV on average (41% of their mean), mostly binding too strongly. The other methods' errors in the energies were 31% in rev-vdW-DF2, 17% in vdW-DF2 and 36% in RPBE. None of those adsorbates had Al or Cl. Against the RPA on its own structures, on Cu, Ru, Mo and TiN, r²SCAN+rVV10 bound molecules more strongly by 0.42 eV on average (44%, in 38 cases), and atoms and radicals by 0.45 eV (12%, in 17). rev-vdW-DF2 did so by 21% and 13%. In 70 random cases, two searches that were at least as thorough as this one differed by over 0.05 eV in five (by up to 1.2 eV, or about 50%), and in a sixth only one of them found a minimum with the molecule whole. So a lower structure is missed in a few per cent or more. In 25 cases, 1.3 to 2 times the area moved the energy by 0.02 eV on average (1%), and 0.19 at most. On ten metallic faces two more held layers moved CO's and O's energies by 0.06 eV on average (2%), and by 0.13 at most.", "notes": ["The energies count from a single molecule, but its vapour can be largely dimers or larger clusters, from which it would bind less strongly."], "adsorption_energy_eV": {"r²SCAN+rVV10": -2.98, "rev-vdW-DF2": -2.65, "vdW-DF2": -2.0}, "agreement": "The 3 functionals agree on the sign. They span 0.98 eV, or 33% of r²SCAN+rVV10's value.", "the_same_from_half_of_Al2Cl6_eV": {"r²SCAN+rVV10": -2.26, "rev-vdW-DF2": -2.02, "vdW-DF2": -1.51}, "log10_of_the_desorption_rate_per_s": {"about": "Only an estimate, which takes the binding energy for the barrier. Its prefactor of 1e16 per second is assumed, and could be off by two or three powers of ten. Each 0.1 eV of error in the energy is about another, and r²SCAN+rVV10 mostly binds too strongly, so the true rate is probably higher, and may lie outside the range. A reaction may come first.", "150 °C": {"r²SCAN+rVV10": -19, "range_over_the_functionals": [-19, -8]}, "300 °C": {"r²SCAN+rVV10": -10, "range_over_the_functionals": [-10, -2]}}, "in_r²SCAN+rVV10": {"geometry": {"about": "A bond here is a distance within 0.4 Å of the sum of two covalent radii, or 0.3 Å with H.", "binding": "3 of its Cl are each bonded to 1 Ta of the surface; its Al is bonded to 1 C of the surface.", "bonds_to_the_surface": {"adsorbate Cl (which had bonds to 1 Al) to surface Ta (which had 5 C among its neighbours)": {"ang": [2.67, 2.89, 2.9], "bond_index_ICOBI": [0.3, 0.2, 0.2]}, "adsorbate Al (which had bonds to 3 Cl) to surface C (which had bonds to 5 Ta)": {"ang": [1.96], "bond_index_ICOBI": [0.64]}}, "height_of_its_lowest_Al_over_the_outermost_C_and_Ta_ang": 2.12, "its_most_changed_bonds_free_and_adsorbed_ang": {"Al–Cl": [[2.066, 2.193], [2.066, 2.165], [2.066, 2.164]]}, "angles_free_and_adsorbed_deg": {"at its bonded Al": [[120.0, 120.0, 120.0], [102.9, 103.0, 127.2]]}, "largest_move_in_the_slab_but_for_H_ang": {"Ta": 0.16}, "shortest_distance_to_its_periodic_images_ang": 7.59}, "parts_of_the_energy_eV": {"straining_the_slab": 0.36, "straining_the_adsorbate": 1.06, "joining_the_two_in_those_shapes": -4.4}, "rVV10's_term_within_the_whole_eV": -0.52, "bader_charges_e": {"net_on_the_adsorbate's_atoms": 0.0, "at_its_closest_bonds_before_and_after": {"adsorbate Al (which had bonds to 3 Cl)": [2.44, 2.44], "surface C (which had bonds to 5 Ta)": [-1.88, -2.31], "adsorbate Cl (which had bonds to 1 Al)": [-0.81, -0.8], "surface Ta (which had 5 C among its neighbours)": [1.98, 1.98]}}, "dipole_of_the_free_adsorbate_debye": 0.0, "work_function_clean_and_covered_eV": [3.62, 4.02], "d_band_centre_of_the_clean_site_from_the_fermi_level_eV": {"Ta": 0.38}, "vibrations": {"about": "Harmonic and unscaled. The slab is fixed but for atoms bonded to the adsorbate (unless 6.5 or more times as heavy as their partner), so some modes are partly the slab's. The zero-point change is with all of it fixed. The adsorbed list has only modes with over 12% of their kinetic energy on the adsorbate, so it may lack the Al–C stretching against the surface, in which mostly the slab's lighter atom moves. Modes against the surface are rough, and those under 100 cm⁻¹ aren't listed.", "free_per_cm": [626, 624, 385, 200, 146, 145], "adsorbed_per_cm": [695, 507, 438, 389, 243, 192, 180, 173, 164, 160, 154, 153, 138, 128, 125, 108], "change_of_zero_point_energy_on_adsorption_eV": 0.03}, "other_relaxed_structures": [{"binding": "2 of its Cl are each bonded to 1 Ta of the surface; its Al is bonded to 1 C of the surface.", "closest_bonds": ["adsorbate Cl (which had bonds to 1 Al) to surface Ta (which had 5 C among its neighbours), 2.68 Å", "adsorbate Cl (which had bonds to 1 Al) to surface Ta (which had 5 C among its neighbours), 2.69 Å"], "energy_from_the_same_zero_eV": -2.97}], "structure": {"about": "In Å, from the slab's nearest atom, with z along the outward normal.", "cell_ang": [[11.354, 0.0, 0.0], [0.0, 11.354, 0.0], [0.0, 0.0, 28.0]], "adsorbate": ["Al -0.29 -0.06 1.93", "Cl -2.39 -0.47 2.45", "Cl 0.73 -1.84 2.62", "Cl -0.01 1.97 2.63"], "nearest_atoms_of_the_slab": ["C 0.00 0.00 0.00", "Ta -2.27 -0.45 -0.22", "Ta 0.45 -2.25 -0.22", "Ta -0.44 2.25 -0.22", "C -4.40 -0.88 -0.12", "C 2.62 -1.75 -0.14", "C 1.75 2.62 -0.14", "Ta 2.23 0.44 -0.28", "C -2.64 1.76 -0.12", "C -1.77 -2.64 -0.12", "C 0.87 -4.38 -0.09", "C -0.88 4.37 -0.09"]}}, "as_the_other_functionals_relaxed_it": {"rev-vdW-DF2": {"lattice_longer_by_percent": 0.2, "bond_from_its_Cl_to_Ta_ang": 2.68}, "vdW-DF2": {"lattice_longer_by_percent": 2.3, "binding": "Its Al is bonded to 1 C of the surface; 2 of its Cl are each bonded to 1 Ta of the surface.", "bond_from_its_Al_to_C_ang": 2.0}}, "orbital_levels_from_the_vacuum_eV": {"about": "An empty level within 1.2 eV of the vacuum is left out.", "r²SCAN+rVV10": {"free_adsorbate": {"highest_filled": -8.32, "lowest_empty": -1.8}}}, "runs_below": "They are those on the slab with its adsorbate, and any that ran out of memory. The references' had like inputs, and are left out with their warnings. The first steps were stopped after six on purpose, which the DFT code can call a failure.", "run_times": ["run in the DFT code that needed more memory, 10 runs: 156 to 613 s each on 8 vCPUs (AMD EPYC).", "relaxations with a learned potential, and not DFT (108 atoms): 16 s on one shared H100.", "search for poses with the learned potential PET-MAD-S 1.6.0 and D3 (108 atoms): 821 s on 16 vCPUs (AMD EPYC).", "r²SCAN+rVV10 first steps from several poses in the DFT code, 2 runs (108 atoms): 1,589 to 1,940 s each on 16 vCPUs (AMD EPYC, Intel Xeon).", "r²SCAN+rVV10 forces at displaced structures, for vibrations, in the DFT code (108 atoms): 12,361 s on 16 vCPUs (AMD EPYC).", "run in the DFT code that needed more memory, 2 runs: 847 to 1,118 s each on 16 vCPUs (AMD EPYC).", "r²SCAN+rVV10 single point (108 atoms): 807 s on 32 vCPUs (AMD EPYC).", "r²SCAN+rVV10 single point (108 atoms): 710 s on 16 vCPUs (AMD EPYC).", "rev-vdW-DF2 relaxation (108 atoms): 241 s on 16 vCPUs (AMD EPYC).", "rev-vdW-DF2 single point (108 atoms): 209 s on 16 vCPUs (AMD EPYC).", "vdW-DF2 relaxation (108 atoms): 855 s on 16 vCPUs (AMD EPYC).", "vdW-DF2 single point (108 atoms): 304 s on 16 vCPUs (AMD EPYC)."]}